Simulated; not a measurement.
{"formula": "ScMnFeGe2", "space_group": "I-4m2", "property": "band gap", "method": {"name": "HSE06, without phonons or spin–orbit coupling", "program": "dft", "known_error": "In our tests HSE06 closed several narrow gaps, of up to 0.3 eV, and an optical one of 0.75 eV. A zero can also be false where the real crystal has a lower symmetry."}, "notes": ["The remaining notes are on the crystal's structure and ground state.", "r²SCAN puts the magnetic metals Cr, Fe and Co too low in energy beside many of their compounds, so one that has been made can seem unstable, most of all where that element is among its competing phases.", "r²SCAN can give a metal moments that are too large, or that the real one lacks, and can choose the wrong order."], "structure": {"cell": {"a": 3.789, "c": 10.958}, "sites": [["Sc", "2a", 0, 0, 0], ["Mn", "2c", 0, 0.5, 0.25], ["Fe", "2d", 0, 0.5, 0.75], ["Ge", "4e", 0, 0, 0.3906]], "relaxed_in": "r²SCAN", "starting_structure": "a calculated one from the Alexandria database"}, "values": {"band_gap_eV": 0.0}, "ground_state": {"method": "r²SCAN", "program": "dft", "energy_above_hull_meV_per_atom": 30, "band_gap_eV": 0.0, "magnetic_order": "ferromagnetic"}, "notes_on_the_results": {"notes": ["Neither spin has a gap at the Fermi level in HSE06."]}, "run_times": {"this_property": ["HSE06 single point with band energies (5 atoms, 243 k-points, bands at 12 k-points, spin-polarised): 39 s on 16 vCPUs (AMD EPYC).", "HSE06 single point (5 atoms, 243 k-points, spin-polarised): 43 s on 16 vCPUs (AMD EPYC).", "Together these used 22 vCPU-minutes."]}}